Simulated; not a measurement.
{"formula": "Pb4Po3I2", "space_group": "C2/m", "property": "electric field gradients and quadrupole couplings", "method": {"name": "r²SCAN+rVV10", "program": "dft", "known_error": "In our tests on 74 crystals, 83 quadrupole couplings of various elements lay typically 10% from the measured ones, and within 25% four times in five, though small ones can be far off."}, "notes": ["The gradients are for atoms at rest. Vzz is the tensor's principal value of largest size. A coupling is the size of eQVzz/h, for the isotope's tabulated quadrupole moment Q (Stone, IAEA, INDC(NDS)-0833, 2021). A site's number counts its element's sites in the structure's order.", "Spin–orbit coupling is left out, which can move the gradients at and beside Pb, Po and I. In our tests it moved some heavy elements' by next to nothing, and Bi's in Bi₂Se₃ by over half.", "The remaining notes are on the crystal's structure and ground state.", "Nearly all the compounds of Po from which the hull is built are copies of like elements' compounds, so a missing competing phase is likelier than usual.", "Without spin–orbit coupling, the gap in r²SCAN+rVV10 of a compound of Pb, Bi or Po can be far wider than the real one, as it is in PbTe and Bi₂Te₃.", "With spin–orbit coupling a gap in r²SCAN+rVV10 is usually too narrow, so it needn't be nearer the real one than the gap without."], "values": {"sites": {"Pb1": {"Vzz_1e21_V_per_m2": 3.94, "asymmetry": 0.43}, "Pb2": {"Vzz_1e21_V_per_m2": -6.02, "asymmetry": 0.01}, "Po1": {"Vzz_1e21_V_per_m2": 15.8, "asymmetry": 0.76}, "Po2": {"Vzz_1e21_V_per_m2": -11.0, "asymmetry": 0.07}, "I": {"Vzz_1e21_V_per_m2": 9.22, "asymmetry": 0.15, "Vzz_axis": "towards a neighbouring Pb", "isotope": "127I", "quadrupole_coupling_size_MHz": 153, "highest_NQR_line_MHz": 45.8}}}, "structure": {"cell": {"a": 15.367, "b": 4.652, "c": 11.282, "beta": 119.57}, "sites": [["Pb", "4i", 0.2, 0, 0.2969], ["Pb", "4i", 0.3824, 0, 0.0761], ["Po", "2a", 0, 0, 0], ["Po", "4i", 0.1893, 0, 0.7821], ["I", "4i", 0.4019, 0, 0.5978]], "relaxed_in": "r²SCAN+rVV10", "starting_structure": "a guess, made by putting other elements into another crystal's structure, with its cell estimated from like compounds, by learned potentials and a fit to DFT's volumes"}, "ground_state": {"method": "r²SCAN+rVV10", "program": "dft", "energy_above_hull_meV_per_atom": 21, "magnetic_order": "none"}, "notes_on_the_results": {"notes": ["By Löwdin's projections, I's p orbital along the axis of Vzz holds 1.70 electrons, and the two across it 1.78 each on average. These counts move charge from anions to cations, so they compare only between sites with like neighbours, and to about 0.03 electron. In our tests an imbalance of under 0.2 electron followed the gradient poorly.", "We haven't compared a gradient at Pb1, Pb2, Po1 and Po2 with measurement, so the known error doesn't cover it."]}, "run_times": {"this_property": ["r²SCAN+rVV10 single point with electric field gradients (9 atoms, 108 k-points): 66 s on 4 vCPUs (Intel Xeon).", "r²SCAN+rVV10 single point (9 atoms, 108 k-points): 86 s on 4 vCPUs (Intel Xeon).", "Together these used 10 vCPU-minutes."]}}